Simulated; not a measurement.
{"formula": "Ni2PtSe4", "space_group": "Fd-3m", "property": "electric field gradients and quadrupole couplings", "method": {"name": "r²SCAN", "program": "our DFT code", "known_error": "In our tests on 74 crystals, 83 quadrupole couplings of various elements lay typically 10% from the measured ones, and within 25% four times in five, though small ones can be far off."}, "notes": ["The gradients are for atoms at rest. Vzz is the tensor's principal value of largest size. A coupling is the size of eQVzz/h, for the isotope's tabulated quadrupole moment Q (Stone, IAEA, INDC(NDS)-0833, 2021).", "Spin–orbit coupling is left out, which can move the gradients at and beside Pt. In our tests it moved some heavy elements' by next to nothing, and Bi's in Bi₂Se₃ by over half.", "The gradient at Ni is less sure than the known error says. In our repeats of gradients over 0.3 × 10²¹ V/m² that passed our other checks, our DFT code's and VASP's sizes differed by over a quarter at 17 of 48 sites of Ni and 12 of 44 of Ir, against 4% of all others."], "caution": "Some of these results are doubtful; see the notes after them.", "structure": {"origin_choice": 2, "cell": {"a": 10.14}, "sites": [["Ni", "16c", 0, 0, 0], ["Pt", "8b", 0.375, 0.375, 0.375], ["Se", "32e", 0.2368, 0.2368, 0.2368]], "relaxed_in": "r²SCAN", "starting_structure": "a calculated one from the Alexandria database"}, "values": {"sites": {"Ni": {"Vzz_1e21_V_per_m2": -1.28, "asymmetry": 0.0, "Vzz_axis": "along ⟨111⟩", "isotope": "61Ni", "quadrupole_coupling_size_MHz": 5.02, "highest_NQR_line_MHz": 2.51}, "Pt": {"Vzz_1e21_V_per_m2": 0.0}, "Se": {"Vzz_1e21_V_per_m2": 9.1, "asymmetry": 0.0}}}, "ground_state": {"method": "r²SCAN", "program": "our DFT code", "energy_above_hull_meV_per_atom": 73, "magnetic_order": "none"}, "notes_on_the_results": {"notes": ["Among the atoms of Ni, Vzz lies along 4 different directions.", "By Löwdin's projections, Ni's d orbitals hold 8.72 electrons, and dxy + dx²−y² − (dxz + dyz)/2 − dz² is 0.00, with z along the axis of Vzz. These counts move charge from anions to cations, so they compare only between sites with like neighbours, and to about 0.03 electron. A positive imbalance makes Vzz more positive, but uneven p orbitals, which aren't counted, often outweigh it.", "At Se, a coarser mesh of k-points may change the gradient by up to a quarter, or by 0.04 × 10²¹ V/m² where it is small."]}, "run_times": {"this_property": ["Our DFT code, r²SCAN single point with electric field gradients, 2 runs (14 atoms): 26 s (7×7×7 k-mesh) and 41 s (9×9×9 k-mesh) on 4 vCPUs (Intel Xeon).", "Our DFT code, r²SCAN single point (14 atoms, 7×7×7 k-mesh): 40 s on 4 vCPUs (Intel Xeon).", "Together these used 7.1 vCPU-minutes."]}}